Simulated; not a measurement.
{"formula": "Cs2Ce2TeS3", "space_group": "P3m1", "property": "magnetic ground state among collinear orders", "method": {"name": "r²SCAN+rVV10", "program": "dft", "known_error": "On compounds of Ce, Yb and the actinides in our tests, it told rightly whether a magnet has a net moment or is an antiferromagnet in 29 of 41, and gave moments to 30 of 43 that have no magnetic order. Its competing phases and elements may have used any of our builds. Put on one zero, their energies agreed within 0.13 meV per atom in nine of ten, but about one magnetic run in fifty ended in another state."}, "notes": ["The moments are spins alone, and a site's is that within a sphere whose radius is about 0.4 of its atom's shortest bond.", "A label such as Ce1 counts that element's sites, in the structure's order.", "The values with spin–orbit coupling rest on a further run, with no atom moved and the spins started along c. All the others leave it out. A small change in Ce's spin doesn't show that the coupling matters little.", "r²SCAN leaves the 4f electron of trivalent Ce at the Fermi level, which can make an insulator a metal. A partly filled 4f shell has several states in r²SCAN, and a calculation can end in one that is up to 0.1 eV per atom above the lowest.", "Beside the open 4f shell of trivalent Ce, Eu or Yb, the gap in r²SCAN+rVV10 usually opens at the 4f levels, and was 4 to 8 times too narrow in our tests on five oxides.", "The moment on Ce is the spin alone, without the orbital moment, which opposes the spin and is usually larger."], "caution": "Some of these results are doubtful; see the notes after them.", "values": {"magnetic_order": "ferromagnetic", "kind_of_order_is_decided_in_this_method": false, "net_moment_μB_per_formula_unit": 2.0, "magnetisation_T": 0.086, "site_moments_μB": {"Ce1": 1.0, "Ce2": 1.0}, "with_spin_orbit": {"sizes_of_spin_moments_μB": {"Ce": 0.99}, "net_spin_moment_μB_per_formula_unit": 1.98}, "without_it_on_the_same_k_points": {"sizes_of_spin_moments_μB": {"Ce": 1.0}, "net_spin_moment_μB_per_formula_unit": 2.0}, "list_of_orders": [{"order": "spins opposed in 2/3 of the Ce1–Ce1 pairs at 4.34 Å, none of the Ce1–Ce2 pairs at 7.87 Å and all at 8.63 Å", "energy_meV_per_magnetic_atom": -0.2}, {"order": "spins opposed in 2/3 of the Ce1–Ce1 pairs at 4.34 Å, all of the Ce1–Ce2 pairs at 7.87 Å and none at 8.63 Å", "energy_meV_per_magnetic_atom": -0.2}, {"order": "spins opposed in 2/3 of the Ce1–Ce1 pairs at 4.34 Å, all of the Ce1–Ce2 pairs at 7.87 Å and all at 8.63 Å", "energy_meV_per_magnetic_atom": -0.2}, {"order": "parallel spins", "energy_meV_per_magnetic_atom": 0}]}, "structure": {"cell": {"a": 4.345, "c": 16.504}, "sites": [["Cs", "1a", 0, 0, 0], ["Cs", "1b", "1/3", "2/3", 0.4781], ["Ce", "1c", "2/3", "1/3", 0.2387], ["Ce", "1c", "2/3", "1/3", 0.7617], ["Te", "1a", 0, 0, 0.6447], ["S", "1a", 0, 0, 0.327], ["S", "1b", "1/3", "2/3", 0.1494], ["S", "1b", "1/3", "2/3", 0.8484]], "relaxed_in": "r²SCAN+rVV10", "starting_structure": "a calculated one from the Open Quantum Materials Database"}, "ground_state": {"method": "r²SCAN+rVV10", "program": "dft", "energy_above_hull_meV_per_atom": 20}, "notes_on_the_results": {"notes": ["A run with spin–orbit coupling can settle in several states, so it was started both afresh and from the saved density of a run without the coupling. The start from the density gives the values with the coupling, since it ended 129 meV per Ce atom below the fresh start, which had no gap, or one under 0.05 eV. These starts can't rule out a still lower state. Each run that read the density was on the DFT code, and its time includes a repeat of the run that saved it.", "By their coarse meshes of k-points, the list's energies can be several meV off.", "The lowest orders that were compared lie within 1 meV per magnetic atom of each other, so in this method the crystal would order only below about 10 K, if at all, unless other pairs of spins couple more strongly.", "The magnetic order is undecided, since the lowest states are too close to rank with confidence. One of them has opposed spins and no net moment, and the values are for another.", "No state is clearly lower than this one, of those found from 12 collinear starts. The list's distances and energies, per Ce, are from rougher runs with fewer k-points, on the structure relaxed from parallel spins. With the full k-points, and relaxed only where that promised a gain, the best other state lies 0.2 meV per Ce lower. That is so slight that parallel spins are shown by convention. The gap depends on the order: in r²SCAN+rVV10 and on the same k-points, another state, with opposed spins and no net moment, has a gap that is 0.08 eV wider. The list leaves out further states, from −0.2 up."]}}